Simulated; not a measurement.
{"formula": "KPH2S2", "space_group": "C2/c", "property": "lattice thermal conductivity", "of": {"temperature_K": 600}, "method": {"name": "the phonons' Boltzmann equation with three-phonon, four-phonon and isotope scattering, and wave-like tunnelling between branches, on forces from r²SCAN", "program": "The DFT code, phono3py 4.13 and FourPhonon 1.3, with our own scripts for the force constants", "known_error": "In our tests near 300 K, some in PBEsol, crystals that were too anharmonic for this method or had imaginary modes came out at 0.3 to 4 times the measured value."}, "notes": ["The crystal is taken as perfectly ordered, and any mixing of its elements on one kind of site, as in a solid solution, would usually lower the conductivity, and greatly if their masses differ widely.", "Wavevectors q are in the reciprocal axes of the conventional cell.", "The remaining notes are on the crystal's structure and ground state.", "The gap in r²SCAN is typically 20 to 30% too narrow, by our tests."], "caution": "Some of these results are doubtful; see the notes after them.", "structure": {"cell": {"a": 9.005, "b": 8.418, "c": 7.9, "beta": 117.35}, "sites": [["K", "4e", 0, 0.1096, 0.25], ["P", "4e", 0, 0.6623, 0.25], ["H", "8f", 0.0892, 0.4442, 0.9013], ["S", "8f", 0.1629, 0.2153, 0.6949]], "relaxed_in": "r²SCAN", "starting_structure": "a calculated one, made by putting other elements into a structure from the Materials Project or the Crystallography Open Database and relaxing it with the learned potential PET-OMat"}, "values": {"conductivity_W_per_m_K": null}, "ground_state": {"method": "r²SCAN", "program": "dft", "energy_above_hull_meV_per_atom": 0, "magnetic_order": "none"}, "notes_on_the_results": {"notes": ["The conductivity isn't settled, since at 600 K the calculated widths of its phonons are on average 61.2% of their frequencies, counting none as over 100%, and we trust this perturbation theory only up to 8%. Without four-phonon scattering, whose calculated rates are unsure once they are so high, the mean width would be 9.8%. The fitted force constants give no imaginary phonon.", "The solution itself came to 2.10 W/(m K), as a mean over directions. That and the figures below may be far off, and count as no values. In our tests, crystals that were too anharmonic mostly came out at 0.4 to 0.9 times their measured conductivities, but CuI at 4 times. The force constants were fitted to the forces in 118 randomly displaced supercells, with Born charges found by perturbation theory with r²SCAN.", "By direction, the solution came to 1.08 W/(m K) along a, 2.21 along b and 2.18 along c, and its principal values are 0.95, 2.21 and 3.16. The lowest lies 14° from a.", "The heat capacity is 1.52 MJ/(m³ K). In displacements as large as classical thermal motion's, the cubic forces are 28% of the harmonic ones. The strongest bonds set that figure, which says little of a loosely held atom. Over all the modes, most of which carry little heat, the phonons' widths are on average 61.2% of their frequencies, and would be 9.8% without four-phonon scattering. Four-phonon collisions make 58% of the scattering of those that carry the heat.", "Half of the heat is carried by phonons below 26 cm⁻¹, and nine tenths below 77, in a spectrum that reaches 2385 and whose widest gap runs from 1100 to 2374. Half is carried by free paths of over 1.7 nm, in modes that hold 0.78% of the heat capacity. Half is carried by phonons that are faster than 1.6 km/s, and half by those that live longer than 0.96 ps. These medians follow whichever modes still carry the heat, so more scattering can raise them. Those figures are of the mean over directions. In the worst one, half of the heat is carried by modes that hold 0.43% of the heat capacity, and the carriers' velocities have a median component that way of 1.5 km/s, and their lifetimes a median of 1.0 ps. In the best, those are 0.55%, 1.1 km/s and 0.87 ps.", "By frequency, in steps of 20 cm⁻¹ from zero, the shares of the heat are 32, 42, 11, 5, 4 and 1%, with 5% above 120. By branch, counted from the lowest at each wavevector, the first 6 carry 29, 20, 27, 5, 5 and 3%, and the other 30 together 12%.", "These are the 8 modes with the largest shares of the heat on this mesh of 686 wavevectors, each with its number of equivalent wavevectors, its frequency, speed and lifetime, and their joint share: branch 3 at q = (1/7, 0, 0), ×2, 23 cm⁻¹, 4.0 km/s, 2.4 ps, 3.8%; branch 3 at q = (1/7, 1/7, 0), ×4, 27 cm⁻¹, 3.5 km/s, 1.8 ps, 3.7%; branch 3 at q = (1/7, 0, −1/7), ×2, 26 cm⁻¹, 3.9 km/s, 1.8 ps, 2.9%; branch 3 at q = (0, 1/7, 1/7), ×4, 19 cm⁻¹, 2.5 km/s, 2.3 ps, 2.7%; branch 3 at q = (1/7, 1/7, −1/7), ×4, 29 cm⁻¹, 3.6 km/s, 1.1 ps, 2.4%; branch 2 at q = (0, 1/7, 1/7), ×4, 15 cm⁻¹, 2.4 km/s, 2.4 ps, 2.4%; branch 3 at q = (0, 1/7, 0), ×2, 13 cm⁻¹, 2.4 km/s, 3.9 ps, 2.2%; branch 1 at q = (1/7, 0, 0), ×2, 10 cm⁻¹, 1.8 km/s, 6.2 ps, 2.0%. The modes nearest Γ also stand for the longer waves that the mesh misses, so their shares, and those of the lowest frequencies, depend on the mesh. The four-phonon rates are sampled at random, so the lifetime and share of a mode that is scattered mostly that way can be far off.", "It would be 12% higher without four-phonon scattering, the same with one isotope of each element, and the same by relaxation times, which treat every collision as resisting the flow. Tunnelling between modes gives 96% of it, or 2.0 W/(m K), which is left out of the shares of the heat above. In grains of 100 nm, whose walls scatter every phonon, it is 2.10 W/(m K), or 100% as much. That includes 2.0 W/(m K) of tunnelling, which was calculated again with the walls' scattering added to the modes' widths. Of the heat in those grains, tunnelling aside, half is carried below 27 cm⁻¹ and nine tenths below 79, and the lowest three branches carry 76%. With tunnelling, the conductivity within such a grain is 1.08 W/(m K) along a, 2.20 along b and 2.18 along c. Tunnelling isn't calculated again for the mean values without four-phonon scattering and with one isotope of each element, but is held at 2.0 W/(m K).", "By the fitted force constants, the lowest optical mode at Γ is 39 cm⁻¹, moving the atoms mostly along b, with 55% of its kinetic energy on S, 23% on K and 21% on P; and the lowest mode of the waves that double the cell, at the zone-boundary point q = (1, 0, 0), is 15 cm⁻¹, with 53% of its kinetic energy on S and 36% on P. Under 40 cm⁻¹ the fit can be off by tens of cm⁻¹, and can hide a weak instability. A mode can be low because its atoms are heavy, so these shares needn't show which atom is held most loosely.", "At 600 K its phonons are strongly damped. Heat then also shifts their frequencies, which is left out, and can change the value by a third or more. The widths and the four-phonon share may be too high, and the conductivity too low, since the crystal has stiff bonds, with phonons up to 2385 cm⁻¹, and where such bonds swing, as in a molecular ion, this method can overstate four-phonon scattering. Hydrogen's zero-point motion is large, and its effect on the force constants is left out. In our test, r²SCAN gave LiH 1.5 times its measured conductivity, and NaH 3 times a pressed pellet's.", "In its harmonic spectrum, by frozen waves, a mode at Γ or on the zone's boundary is too soft, beside the calculation's noise, to be sure of its frequency or that it's real.", "The remaining notes are on the crystal's structure and ground state.", "The crystal's relaxation moved far from the starting structure."]}, "run_times": {"this_property": ["Drawing of randomly displaced supercells: 2 s on 4 vCPUs (Intel Xeon).", "r²SCAN single point, 92 runs: from 5 s (60 atoms, 4 k-points) to 24 s (60 atoms, 6 k-points) on 16 vCPUs, summing to 17 min.", "r²SCAN single point, 30 runs: from 15 s to 23 s (both of those: 36 atoms, 6 k-points) on 4 vCPUs (Intel Xeon), summing to 10 min.", "r²SCAN DFPT permittivity and Born charges with their ground state (12 atoms, 36 k-points, further k-points of its own for the field's response): 17 s on 16 vCPUs (Intel Xeon).", "phono3py and FourPhonon, phonon Boltzmann transport with three-phonon scattering and randomly sampled four-phonon processes, after a fit of force constants to given forces (12 atoms, 686 three-phonon q-points): 5.3 min on 16 vCPUs (AMD EPYC).", "Together these used 6.7 vCPU-hours."]}}